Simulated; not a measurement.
{"formula": "Ni6Sb2P", "space_group": "P-62m", "property": "electric field gradients and quadrupole couplings", "method": {"name": "r²SCAN", "program": "our DFT code", "known_error": "In our tests on 74 crystals, 83 quadrupole couplings of various elements lay typically 10% from the measured ones, and within 25% four times in five, though small ones can be far off."}, "notes": ["The gradients are for atoms at rest. Vzz is the tensor's principal value of largest size. A coupling is the size of eQVzz/h, for the isotope's tabulated quadrupole moment Q (Stone, IAEA, INDC(NDS)-0833, 2021). A site's number counts its element's sites in the structure's order.", "Spin–orbit coupling is left out, which can move the gradients at and beside Sb. In our tests it moved some heavy elements' by next to nothing, and Bi's in Bi₂Se₃ by over half."], "caution": "Some of these results are doubtful; see the notes after them.", "values": {"sites": {"Ni1": {"Vzz_1e21_V_per_m2": -2.77, "asymmetry": 0.47, "isotope": "61Ni", "quadrupole_coupling_size_MHz": 10.9, "highest_NQR_line_MHz": 5.62}, "Ni2": {"Vzz_1e21_V_per_m2": 1.56, "asymmetry": 0.38, "isotope": "61Ni", "quadrupole_coupling_size_MHz": 6.1, "highest_NQR_line_MHz": 3.12}, "Sb": {"Vzz_1e21_V_per_m2": 10.8, "asymmetry": 0.0, "Vzz_axis": "along c", "isotope": "121Sb", "quadrupole_coupling_size_MHz": 142, "highest_NQR_line_MHz": 42.7}, "P": {"Vzz_1e21_V_per_m2": -1.08, "asymmetry": 0.0}}}, "structure": {"cell": {"a": 6.333, "c": 3.475}, "sites": [["Ni", "3f", 0.2316, 0, 0], ["Ni", "3g", 0.6448, 0, 0.5], ["Sb", "2c", "1/3", "2/3", 0], ["P", "1b", 0, 0, 0.5]], "relaxed_in": "r²SCAN", "starting_structure": "a calculated one from the Alexandria database"}, "ground_state": {"method": "r²SCAN", "program": "our DFT code", "energy_above_hull_meV_per_atom": 111, "magnetic_order": "none"}, "notes_on_the_results": {"notes": ["By Löwdin's projections, Sb's p orbital along the axis of Vzz holds 1.20 electrons, and the two across it 1.27 each on average. These counts move charge from anions to cations, so they compare only between sites with like neighbours, and to about 0.03 electron. In our tests an imbalance of under 0.2 electron followed the gradient poorly.", "The gradient at Ni1 and Ni2 is less sure than the known error says. In our repeats of gradients over 0.3 × 10²¹ V/m² that passed our other checks, our DFT code's and VASP's sizes differed by over a quarter at 17 of 48 sites of Ni and 12 of 44 of Ir, against 4% of all others.", "At Ni1, Ni2 and P, a coarser mesh of k-points may change the gradient by up to a quarter, or by 0.04 × 10²¹ V/m² where it is small."]}, "run_times": {"this_property": ["Our DFT code, r²SCAN single point with electric field gradients (9 atoms, 4,056 k-points): 21 s on 16 vCPUs (AMD EPYC).", "Our DFT code, r²SCAN single point with electric field gradients (9 atoms, 1,800 k-points): 81 s on 4 vCPUs (Intel Xeon).", "Our DFT code, r²SCAN single point (9 atoms, 896 k-points): 57 s on 4 vCPUs (Intel Xeon).", "Together these used 15 vCPU-minutes."]}}